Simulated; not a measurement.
{"formula": "Y2Ni3RuP4", "space_group": "P-4m2", "property": "orbital make-up of the electronic states", "method": {"name": "r²SCAN, with Löwdin's projections of the states", "program": "our DFT code", "known_error": "In our tests on 61 crystals, our DFT code and VASP agreed within 0.05 eV on a centre and 1 point on a share nine times in ten, but another choice of orbitals often changes a share by 10 to 60% of itself, and typically moves a centre by 0.1 eV, or by 0.3 for an early metal's d and 0.7 for a metal's p."}, "notes": ["Our DFT code projects the states on free atoms' orbitals, made orthogonal by Löwdin's method, and our own script averages over energy, so counts and shares are approximate.", "A shell's centre is the mean energy of the middle 80% of its filled states, over all its element's atoms, and its marks are the means around their 10% and 90% points. Its count includes its share of the bonds, so a formally empty shell has one too.", "Energies are from the Fermi level, and states are counted down to −12 eV, or −17 for Y 4d and P 3p. A shell may have gaps between its marks, so its centre is a mean and needn't be a level. Weight in a distant band can pull a mark far out, and the centre too.", "Densities of states are of both spins, and are converged to about 5%, except beside narrow peaks and in dips. Those at the Fermi level are averaged over about 0.1 eV, so beside a steep edge they take in its tail.", "The rest of the states lies in shells that aren't named, such as most elements' outer s, or in no orbital, as between the atoms. Most metals' empty p shells aren't projected on, so their neighbours' counts and shares take in part of that weight.", "The d shell of Y is wide enough to take in part of the neighbours' states, so its weight in the filled states and at the Fermi level can be too high."], "caution": "The crystal's structure or ground state is in some doubt; see the notes after the results.", "values": {"filled_shells": {"Y 4d": {"electrons_per_atom": 2.3, "centre_eV": -3.66, "lower_mark_eV": null, "upper_mark_eV": -0.6}, "Ni 3d": {"electrons_per_atom": 8.8, "centre_eV": -2.93, "lower_mark_eV": -5.1, "upper_mark_eV": -1.5}, "Ru 4d": {"electrons_per_atom": 7.4, "centre_eV": -3.08, "lower_mark_eV": -5.9, "upper_mark_eV": -0.9}, "P 3p": {"electrons_per_atom": 3.7, "centre_eV": -5.07, "lower_mark_eV": -7.4, "upper_mark_eV": -1.7}}, "states_at_the_fermi_level_per_eV_per_atom": 0.22, "mean_states_per_eV_per_atom_in_ranges_from_the_fermi_level": {"−1.5 to 0 eV": 0.43, "−0.3 to 0 eV": 0.32, "0 to 0.3 eV": 0.33, "0 to 1.5 eV": 0.41}, "shares_at_the_fermi_level_percent": {"Ni 3d": 26, "Ru 4d": 23, "P 3p": 21, "Y 4d": 20, "the rest": 10}, "states_at_the_fermi_level_per_eV_per_atom_of_its_element": {"Y 4d": 0.22, "Ni 3d": 0.19, "Ru 4d": 0.49, "P 3p": 0.12}}, "structure": {"cell": {"a": 3.971, "c": 9.217}, "sites": [["Y", "2g", 0, 0.5, 0.2603], ["Ni", "1a", 0, 0, 0], ["Ni", "2g", 0, 0.5, 0.6154], ["Ru", "1b", 0.5, 0.5, 0], ["P", "1c", 0.5, 0.5, 0.5], ["P", "1d", 0, 0, 0.5], ["P", "2g", 0, 0.5, 0.8613]], "relaxed_in": "r²SCAN", "starting_structure": "a calculated one from the Alexandria database"}, "ground_state": {"method": "r²SCAN", "program": "our DFT code", "energy_above_hull_meV_per_atom": 64, "magnetic_order": "ferromagnetic", "kind_of_order_is_decided_in_this_method": false}, "notes_on_the_results": {"notes": ["Part of Y 4d lies far down, among the s bands, which pull its lower mark down to −10.3 eV, so that isn't given as a value.", "Within 1.5 eV of the Fermi level the density of states, per eV and atom and averaged over about 0.1 eV, is highest (0.60) at +0.40 eV. It stays above half of that from +0.12 to +1.18 eV. Within 1.5 eV of the Fermi level it is lowest (0.22) at the Fermi level.", "The remaining notes are on the crystal's structure and ground state.", "The magnetic order is undecided, since the lowest states are too close to rank with confidence. DFT often gives a metal weak moments that the real one lacks, so this one's may not be real."]}, "run_times": {"this_property": ["Our DFT code, r²SCAN single point with density of states (10 atoms, 324 k-points, 2,023-point k-mesh for the density of states, spin-polarised): 50 s on 16 vCPUs (AMD EPYC)."]}}